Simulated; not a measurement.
{"formula": "KAgThS3", "space_group": "Cmcm", "property": "electric field gradients and quadrupole couplings", "method": {"name": "r²SCAN+rVV10", "program": "dft", "known_error": "In our tests on 74 crystals, 83 quadrupole couplings of various elements lay typically 10% from the measured ones, and within 25% four times in five, though small ones can be far off."}, "notes": ["The gradients are for atoms at rest. Vzz is the tensor's principal value of largest size. A coupling is the size of eQVzz/h, for the isotope's tabulated quadrupole moment Q (Stone, IAEA, INDC(NDS)-0833, 2021). A site's number counts its element's sites in the structure's order.", "Spin–orbit coupling is left out, which can move the gradients at and beside Th. In our tests it moved some heavy elements' by next to nothing, and Bi's in Bi₂Se₃ by over half.", "We haven't compared a gradient at Th with measurement, so the known error doesn't cover it.", "The remaining notes are on the crystal's structure and ground state.", "r²SCAN+rVV10 puts Cu's and Ag's filled d levels too high, so such a compound's gap is typically 0.6 to 1.1 eV too narrow, and can close."], "caution": "Some of these results are doubtful; see the notes after them.", "structure": {"cell": {"a": 4.183, "b": 13.744, "c": 10.691}, "sites": [["K", "4c", 0, 0.2579, 0.25], ["Ag", "4c", 0, 0.5414, 0.25], ["Th", "4a", 0, 0, 0], ["S", "4c", 0, 0.9321, 0.25], ["S", "8f", 0, 0.3689, 0.5476]], "relaxed_in": "r²SCAN+rVV10", "starting_structure": "a calculated one from the Open Quantum Materials Database"}, "values": {"sites": {"K": {"Vzz_1e21_V_per_m2": -0.089, "asymmetry": 0.7, "Vzz_axis": "along b", "isotope": "39K", "quadrupole_coupling_size_MHz": 0.129, "highest_NQR_line_MHz": 0.07}, "Ag": {"Vzz_1e21_V_per_m2": -4.26, "asymmetry": 0.01}, "Th": {"Vzz_1e21_V_per_m2": -17.2, "asymmetry": 0.64, "isotope": "229Th", "quadrupole_coupling_size_MHz": 1295, "highest_NQR_line_MHz": 363}, "S1": {"Vzz_1e21_V_per_m2": -3.89, "asymmetry": 0.94, "isotope": "33S", "quadrupole_coupling_size_MHz": 6.52, "highest_NQR_line_MHz": 3.71}, "S2": {"Vzz_1e21_V_per_m2": 6.25, "asymmetry": 0.05, "isotope": "33S", "quadrupole_coupling_size_MHz": 10.5, "highest_NQR_line_MHz": 5.24}}}, "ground_state": {"method": "r²SCAN+rVV10", "program": "dft", "energy_above_hull_meV_per_atom": 0, "magnetic_order": "none"}, "notes_on_the_results": {"notes": ["Where the asymmetry is near 1, Vzz's sign and axis say little."]}, "run_times": {"this_property": ["r²SCAN+rVV10 single point with electric field gradients (12 atoms, 144 k-points): 36 s on 4 vCPUs (Intel Xeon)."]}}